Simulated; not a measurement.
{"formula": "Sr4O(SeO3)Se2", "space_group": "Pm", "property": "point defect", "of": {"defect": "interstitial H"}, "method": {"name": "HSE06 supercell at one k-point, with the atoms held where r²SCAN left them after a search in PBEsol, and corrected for its size", "program": "VASP 6.6.1, with our DFT code for the band gap and the permittivities, and pydefect 0.10.1 for the correction"}, "notes": ["Charges from +1 to −1 were calculated, in a supercell of 55 atoms whose images lie 11.3 Å apart. There, at one mean-value k-point, away from Γ, VASP relaxed eleven defect structures with PBEsol, and then, with r²SCAN, the best at each charge that the defect held. A relaxation stops, often at its first step in the second functional, once it is predicted to gain under 4 meV more in the first or 8 meV in the second, and that gain is counted. One that runs out of steps may have up to 50 meV left. The size correction (after Kumagai and Oba) uses a static permittivity of 11.5 to 14.8 by axis.", "Only its likeliest places were calculated, so a lower one may have been missed. Only the nearest neighbours are listed, so longer bonds may be left out.", "The remaining notes are on the crystal's structure and ground state.", "The gap in r²SCAN is typically 20 to 30% too narrow, by our tests."], "caution": "Some of these results are doubtful; see the notes after them.", "values": {"host_band_gap_eV": 3.35, "stable_charges": [1, -1], "transition_levels": [{"charges": "+1/-1", "above_valence_band_eV": 2.37, "below_conduction_band_eV": 0.98}]}, "structure": {"cell": {"a": 4.202, "b": 9.215, "c": 6.625, "beta": 108.35}, "sites": [["Sr", "1a", 0, 0, 0], ["Sr", "1b", 0.0506, 0.5, 0.0975], ["Sr", "2c", 0.7482, 0.2758, 0.4988], ["O", "1a", 0.8819, 0, 0.5886], ["O", "1b", 0.6701, 0.5, 0.332], ["O", "2c", 0.1809, 0.1422, 0.3557], ["Se", "1a", 0.2561, 0, 0.5379], ["Se", "2c", 0.4516, 0.2586, 0.8931]], "relaxed_in": "r²SCAN", "starting_structure": "a calculated one from the Alexandria database"}, "ground_state": {"method": "r²SCAN", "program": "our DFT code", "energy_above_hull_meV_per_atom": 116, "magnetic_order": "none"}, "notes_on_the_results": {"notes": ["VASP then ran HSE06 on four of the defect's structures and on the perfect cell, with the atoms held. Those are the states that were stable in r²SCAN or might become so, and the hybrid hasn't tested any other charge. The valence-band top is the perfect cell's highest level, moved by r²SCAN's step from its k-point to the true top, and the gap of 3.4 eV is HSE06's by our DFT code.", "As the Fermi level rises through the gap, the defect's charge goes from +1 to −1. (+1/−1) lies 2.37 eV above the valence-band top and 0.98 eV below the conduction-band bottom. It takes more than one electron at once (negative U), and there the charge 0 lies 0.34 eV higher.", "Counting from the valence-band top, the study from r²SCAN's energies, in the same gap, has (+1/0) at 2.18 eV; (0/−1) at 2.18 eV. That study's energy at a charge of 0 isn't plain r²SCAN's, whose self-interaction tends to spread a carrier. The trapped electron's energy is taken from its orbital, as calculated in the same structure without that carrier.", "At a charge of +1, it has 1 O at 0.98 Å, and one O atom has moved 1.3 Å towards it. At a charge of −1, it has 3 Sr at 2.41 to 2.86 Å, and 2 O atoms have moved 1.1 to 1.2 Å away from it.", "With self-interaction taken out, the study in r²SCAN traps an electron 1.17 eV from the conduction-band bottom, at a charge of 0. Methods can differ by half an eV or more on such a carrier, even on one structure.", "HSE06 often makes so wide a gap too narrow, by a few tenths of an eV or, in the widest, by over 2 eV, so levels may lie further from one edge or both than is given, and one just inside the true gap may be missed."], "on_the_method": {"known_error": "This sort of defect wasn't checked systematically, but donors' levels deeper than 0.1 eV were 0.3 eV from measured ones on average, and anion vacancies' 0.5 eV."}}, "run_times": {"this_property": ["Our DFT code, r²SCAN single point (11 atoms, 40 k-points): 14 s on 4 vCPUs (AMD EPYC).", "Our DFT code, HSE06 single point with band energies (11 atoms, 40 k-points, bands at 4 k-points): 97 s on 16 vCPUs (AMD EPYC).", "Our DFT code, r²SCAN single point with band energies (11 atoms, 90 k-points, bands at 4 k-points): 19 s on 4 vCPUs (AMD EPYC).", "Our DFT code, r²SCAN DFPT Γ-point phonons, permittivity and Born charges with their ground state (11 atoms, 60 k-points, further k-points of its own for the field's response): 40 s on 16 vCPUs (AMD EPYC).", "pydefect, finite-size charge corrections, 20 runs: 1 to 3 s each on 4 vCPUs, summing to 40 s.", "Its runs, timed or not, include those on the perfect crystal, and the semilocal search for the defect's structures."]}}